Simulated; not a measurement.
{"formula": "Ta2Pd", "space_group": "P4/nmm", "property": "Bader charges", "method": {"name": "r²SCAN, with Bader's analysis of the density", "program": "our DFT code", "known_error": "In our tests on over 100 crystals, our DFT code's and VASP's mean charges of an element differed by 0.01 e in the median, and by about 0.3 e at most, in perchlorates, where our DFT code's match a calculation with all the electrons."}, "notes": ["Sites are numbered by element in the order of the structure's list, and are given only where an element's atoms differ by 0.05 e or more.", "A Bader charge is not an oxidation state: in a salt it's usually smaller, and in an alloy it also counts how the atoms share the space.", "Our own script averages the atoms' charges, and gives any maximum of the density on a bond between two like atoms of a non-metal or metalloid to those atoms.", "Electrons between the atoms, as in an electride, count as an atom's unless the density has a maximum there.", "The values leave out spin–orbit coupling."], "structure": {"origin_choice": 2, "cell": {"a": 3.286, "c": 9.398}, "sites": [["Ta", "2c", 0.25, 0.25, 0.0854], ["Ta", "2c", 0.25, 0.25, 0.7339], ["Pd", "2c", 0.25, 0.25, 0.4146]], "relaxed_in": "r²SCAN", "starting_structure": "a calculated one from the Open Quantum Materials Database"}, "values": {"mean_charges_e": {"Ta": 0.41, "Pd": -0.83}, "charges_of_unlike_sites_e": {"Ta1": 0.08, "Ta2": 0.74}, "mean_basin_volumes_Å3": {"Ta": 16.6, "Pd": 17.6}}, "ground_state": {"method": "r²SCAN", "program": "our DFT code", "energy_above_hull_meV_per_atom": 0, "magnetic_order": "none"}, "run_times": {"this_property": ["Our DFT code, r²SCAN single point with Bader charges (6 atoms, 864 k-points): 28 s on 4 vCPUs (AMD EPYC)."]}}